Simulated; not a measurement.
{"formula": "AuSb2As", "space_group": "Cm", "property": "Mössbauer parameters", "of": {"nucleus": "121Sb"}, "method": {"name": "r²SCAN", "program": "dft", "known_error": "In our tests its isomer shifts missed 16 measured ones by 0.5 mm/s on average, and its quadrupole couplings missed 83 measured ones of various elements, three of them Sb's, by 10% in the median."}, "notes": ["The parameters are for atoms at rest. Velocities are for the γ ray of 37.13 keV. The coupling is eQVzz, for the ground level's tabulated quadrupole moment Q of −543 mb (Stone, IAEA, INDC(NDS)-0833, 2021). A site's number counts its element's sites in the structure's order.", "The isomer shift is against InSb, from the density at the nucleus by a straight line that is fitted to the measured shifts of 16 sites. In our tests that line put InSb itself at +0.47 mm/s, and not at zero. How well it ranks similar crystals hasn't been tested.", "Spin–orbit coupling is left out, which can move the gradients at and beside Au and Sb. In our tests it moved some heavy elements' by next to nothing, and Bi's in Bi₂Se₃ by over half."], "values": {"sites": {"Sb1": {"isomer_shift_mm_per_s": -2.29, "quadrupole_coupling_mm_per_s": 4.44, "Vzz_1e21_V_per_m2": -10.1, "asymmetry": 0.58, "Vzz_axis": "towards a neighbouring Au"}, "Sb2": {"isomer_shift_mm_per_s": -2.79, "quadrupole_coupling_mm_per_s": 3.84, "Vzz_1e21_V_per_m2": -8.75, "asymmetry": 0.21, "Vzz_axis": "along c"}}, "mean_isomer_shift_mm_per_s": -2.54}, "structure": {"cell": {"a": 12.119, "b": 3.927, "c": 4.297, "beta": 109.66}, "sites": [["Au", "2a", 0, 0, 0], ["Sb", "2a", 0.2419, 0, 0.1929], ["Sb", "2a", 0.5073, 0, 0.5084], ["As", "2a", 0.769, 0, 0.8017]], "relaxed_in": "r²SCAN", "starting_structure": "a calculated one from the Alexandria database"}, "ground_state": {"method": "r²SCAN", "program": "dft", "energy_above_hull_meV_per_atom": 49, "magnetic_order": "none"}, "notes_on_the_results": {"notes": ["By Löwdin's projections, Sb1's valence shell holds 1.75 s and 3.04 p electrons, of which the p orbital along the axis of Vzz holds 1.14 electrons, and the two across it 0.95 each on average; Sb2's valence shell holds 1.85 s and 3.29 p electrons, of which the p orbital along the axis of Vzz holds 1.21 electrons, and the two across it 1.04 each on average. These counts move charge from anions to cations, so they compare only between sites with like neighbours, and to about 0.03 electron. In our tests an imbalance of under 0.2 electron followed the gradient poorly. In a few test crystals an s electron was worth about −19 mm/s of shift, and a p electron +1.", "The remaining notes are on the crystal's structure and ground state.", "Another structure of this formula, one from Alexandria in space group Pmm2, lies 8 meV per atom below the crystal."]}, "run_times": {"this_property": ["r²SCAN single point with electric field gradients, 2 runs (4 atoms): 25 s (4,500 k-points) and 73 s (10,584 k-points) on 16 vCPUs (AMD EPYC).", "r²SCAN single point (4 atoms, 2,304 k-points): 20 s on 16 vCPUs (AMD EPYC).", "Together these used 31 vCPU-minutes."]}}